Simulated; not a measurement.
{"formula": "Sc3MgGa", "space_group": "Cmcm", "property": "orbital make-up of the electronic states", "method": {"name": "r²SCAN, with Löwdin's projections of the states", "program": "our DFT code", "known_error": "In our tests on 61 crystals, our DFT code and VASP agreed within 0.05 eV on a centre and 1 point on a share nine times in ten, but another choice of orbitals often changes a share by 10 to 60% of itself, and typically moves a centre by 0.1 eV, or by 0.3 for an early metal's d and 0.7 for a metal's p."}, "notes": ["Our DFT code projects the states on free atoms' orbitals, made orthogonal by Löwdin's method, and our own script averages over energy, so counts and shares are approximate.", "A shell's centre is the mean energy of the middle 80% of its filled states, over all its element's atoms, and its marks are the means around their 10% and 90% points. Its count includes its share of the bonds, so a formally empty shell has one too.", "Energies are from the Fermi level, and states are counted down to −17 eV. A shell may have gaps between its marks, so its centre is a mean and needn't be a level. Weight in a distant band can pull a mark far out, and the centre too.", "Densities of states are of both spins, and are converged to about 5%, except beside narrow peaks and in dips. Those at the Fermi level are averaged over about 0.1 eV, so beside a steep edge they take in its tail.", "The rest of the states lies in shells that aren't named, such as most elements' outer s, or in no orbital, as between the atoms. Most metals' empty p shells aren't projected on, so their neighbours' counts and shares take in part of that weight.", "The d shell of Sc is wide enough to take in part of the neighbours' states, so its weight in the filled states and at the Fermi level can be too high.", "The remaining notes are on the crystal's structure and ground state.", "r²SCAN can give a metal moments that are too large, or that the real one lacks, and can choose the wrong order."], "values": {"filled_shells": {"Sc 3d": {"electrons_per_atom": 1.9, "centre_eV": -1.18, "lower_mark_eV": -3.3, "upper_mark_eV": -0.2}, "Ga 4s": {"electrons_per_atom": 1.3, "centre_eV": -6.42, "lower_mark_eV": -7.4, "upper_mark_eV": -3.6}, "Ga 4p": {"electrons_per_atom": 3.1, "centre_eV": -2.12, "lower_mark_eV": -4.1, "upper_mark_eV": -0.8}}, "states_at_the_fermi_level_per_eV_per_atom": 0.69, "mean_states_per_eV_per_atom_in_ranges_from_the_fermi_level": {"−1.5 to 0 eV": 0.8, "−0.3 to 0 eV": 0.57, "0 to 0.3 eV": 0.56, "0 to 1.5 eV": 0.97}, "shares_at_the_fermi_level_percent": {"Sc 3d": 79, "Ga 4p": 5, "the rest": 16}, "states_at_the_fermi_level_per_eV_per_atom_of_its_element": {"Sc 3d": 0.91, "Ga 4s": 0.006, "Ga 4p": 0.16}}, "structure": {"cell": {"a": 4.771, "b": 18.788, "c": 4.77}, "sites": [["Sc", "4c", 0, 0.0569, 0.25], ["Sc", "4c", 0, 0.2498, 0.25], ["Sc", "4c", 0, 0.4414, 0.25], ["Mg", "4c", 0, 0.8461, 0.25], ["Ga", "4c", 0, 0.6573, 0.25]], "relaxed_in": "r²SCAN", "starting_structure": "a calculated one from the Alexandria database"}, "ground_state": {"method": "r²SCAN", "program": "our DFT code", "energy_above_hull_meV_per_atom": 48, "magnetic_order": "ferrimagnetic"}, "notes_on_the_results": {"notes": ["Within 1.5 eV of the Fermi level the density of states, per eV and atom and averaged over about 0.1 eV, is highest (2.07) at the upper end of that range. Within 1.5 eV of the Fermi level it is lowest (0.50) at +0.20 eV."]}, "run_times": {"this_property": ["Our DFT code, r²SCAN single point with density of states (10 atoms, 8×8×8 k-mesh, 14×14×14 k-mesh for the density of states, spin-polarised): 94 s on 16 vCPUs (AMD EPYC)."]}}